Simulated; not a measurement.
{"material": "amorphous SiO₂/largely crystalline HfO₂ with an oxide layer of 75% Zr and 25% La", "family": "dipole layers between amorphous silica and largely crystalline hafnia", "design": {"dopant": "La", "codopant": "Zr", "share": 75}, "added_cations_1e14_per_cm2": {"La": 1.81, "Zr": 5.44}, "method": "Learned potentials made this structure. NEP89 quenched the two films, and PET-MAD relaxed them, and then, with every mass set to 25 u, melted the middle of the stack at 5000 K, held it at 3200 K for 4.5 ps, cooled it to 1400 K in 9 ps and then to 100 K, and relaxed it. r²SCAN at 500 eV (PAW, Γ point, dipole correction) then relaxed it for up to 12 steps, towards 0.12 eV/Å. Atoms tagged 0 stayed where the potentials put them, and those tagged 2 moved as one body. The undoped stacks' and crystalline oxides' values were calculated beforehand in the DFT code, with the same PAW files. A threshold shift is the vacuum step of a blank, which is the same stack with a layer of HfO₂, less this stack's.", "check_against_measurements": "This method missed its check: for six elements, differences between mean shifts were 0.32 V off, where 0.25 was allowed and predicting no change gives 0.44. That supports a large change's direction, and not its size. The other quantities are unchecked. No measured shift was compared for Zr.", "limits": "There is no silicon channel, gate metal or fixed charge, and the layer was put at the interface by hand. The potentials have no explicit long-range electrostatics. PET-MAD's energies favour large dipoles more than r²SCAN's do, so it probably exaggerates differences between layers. The slab's free faces can set its gap. The melt's height is fixed by an assumed volume for each oxide, which the added thickness mostly repeats.", "note": "This is one small glass. Its step scatters from glass to glass by 0.6 to 1.2 V, depending on the layer, so only the mean of many is a prediction. A state's shares are as the DFT code divides it among the atoms, and another division would give other shares.", "zero_of_the_shifts": "The blank only adds HfO₂ to HfO₂, which should shift nothing, yet its vacuum step lies 0.26 ± 0.05 V from that of the stack with no layer, for an unknown cause. So the zero of these shifts is unsure by about that much, and those from the blank were mostly more negative than the measured ones. This layer's mean shift is negative from the blank and positive from the stack with no layer, so the calculation doesn't show which way it moves a threshold.", "threshold_shift_of_all_cells_V": {"mean": -0.254, "standard_error": 0.067, "cells": 128, "mean_from_the_stack_with_no_layer": 0.01}, "r2SCAN": {"vacuum_step_hafnia_less_silica_eV": -1.7, "slab_gap_eV": 4.403, "highest_filled_state_shares": {"O": 0.95, "Si": 0.02, "Hf": 0.01, "La": 0.01, "Zr": 0.01}, "lowest_empty_state_shares": {"O": 0.41, "Si": 0.01, "Hf": 0.27, "La": 0.1, "Zr": 0.21}, "threshold_shift_V": 0.312, "largest_force_left_eV_per_angstrom": 0.046, "dopants": {"La": {"effective_coordination_number": 4.79, "oxygen_bond_angstrom": 2.424, "share_of_its_oxygens_on_Si": 0.27, "share_of_its_oxygens_on_Hf": 0.55}, "Zr": {"effective_coordination_number": 4.94, "oxygen_bond_angstrom": 2.05, "share_of_its_oxygens_on_Si": 0.32, "share_of_its_oxygens_on_Hf": 0.56}}, "Si_O_Si_bridges": 43, "oxygens_on_one_Si": 10, "O_O_bonds": 0}, "structure_from_the_learned_potentials": {"cell_angstrom": [10.5, 10.5, 29.0], "elements": "O O O Si O O Si Si O O O O O O Si O O Si Si O O O Si O O Si Si Si Si O O O Si Si O O O O O O O O O Si O Si O O O O O O Si Si Si O Si O Si O Si O O Si O Si Si O O O O O O O Hf O O O Hf O O O Hf O O O O Hf Hf Hf O Hf Hf Hf O Hf Hf O Hf O Hf Hf O O O Hf Hf O O O O O Hf O O O Hf O O O Hf Hf O Hf O Hf Hf O O O O O O O O O Hf O O O O O O O O O O La O Zr O O O O O O Zr Zr La Zr O Zr O O O O Zr", "tags": "00101011101100111000011000001111010101111000110011001100011111110000110021212221121112122211212111211121221221111212221222212111111222112222121211111111111111111111111", "positions_angstrom": [[1.993, 1.491, 8.79], [4.124, 2.274, 7.393], [8.916, 6.543, 13.859], [9.264, 4.665, 5.869], [8.72, 8.987, 9.769], [5.684, 2.677, 5.362], [4.509, 9.967, 9.565], [4.458, 2.412, 10.692], [8.063, 1.036, 10.149], [8.797, 4.752, 7.424], [6.738, 7.173, 10.212], [0.763, 5.556, 9.32], [2.145, 7.383, 7.853], [10.11, 0.345, 8.546], [4.178, 6.077, 12.409], [8.923, 6.198, 9.732], [3.642, 3.398, 9.67], [0.971, 0.713, 7.783], [4.201, 2.12, 5.787], [4.209, 0.537, 5.425], [8.827, 8.846, 5.879], [3.669, 2.427, 12.102], [8.657, 10.438, 9.119], [0.707, 1.694, 6.5], [6.186, 9.282, 5.858], [2.077, 8.446, 6.621], [9.853, 7.606, 6.188], [4.667, 9.713, 6.246], [3.789, 3.245, 13.5], [3.128, 7.162, 11.828], [5.148, 6.598, 13.618], [6.652, 4.668, 9.129], [0.854, 7.152, 8.818], [6.399, 5.587, 10.462], [7.365, 2.613, 7.492], [4.903, 5.494, 11.067], [4.688, 10.034, 7.835], [3.388, 4.849, 13.164], [7.709, 7.589, 15.799], [1.005, 7.972, 10.193], [3.185, 9.168, 10.038], [10.065, 7.369, 7.815], [2.804, 2.816, 5.214], [7.881, 3.848, 8.41], [4.357, 1.006, 9.938], [7.343, 1.742, 11.448], [1.689, 9.894, 7.225], [1.978, 3.761, 7.491], [7.291, 5.177, 11.757], [4.836, 9.812, 13.538], [3.549, 8.567, 5.945], [7.71, 10.076, 7.882], [2.273, 8.381, 11.148], [9.934, 4.972, 10.085], [2.926, 2.761, 8.36], [8.186, 3.61, 5.196], [1.425, 3.113, 6.106], [5.571, 9.475, 10.8], [8.326, 7.556, 10.316], [8.283, 2.658, 12.372], [5.989, 9.69, 12.391], [6.06, 2.633, 10.92], [1.657, 9.119, 12.448], [8.563, 8.016, 13.19], [9.304, 6.249, 5.452], [7.235, 2.443, 5.87], [7.643, 9.903, 6.271], [7.726, 0.898, 5.58], [9.078, 3.64, 9.55], [10.106, 4.766, 11.683], [0.268, 4.088, 5.535], [0.856, 7.983, 5.637], [8.205, 4.85, 23.752], [3.912, 6.587, 18.187], [1.661, 3.097, 23.376], [9.179, 10.28, 18.113], [8.203, 1.35, 23.747], [0.189, 10.098, 21.99], [9.576, 8.347, 22.277], [4.06, 1.286, 20.065], [6.508, 3.078, 17.808], [0.187, 3.099, 21.988], [6.092, 6.443, 15.374], [9.294, 8.358, 20.019], [1.524, 1.376, 20.032], [2.912, 10.105, 21.792], [4.07, 8.394, 20.084], [1.662, 10.098, 23.378], [1.662, 6.596, 23.371], [6.912, 6.597, 23.379], [4.989, 4.982, 16.248], [2.664, 3.098, 19.683], [4.328, 8.35, 22.274], [5.247, 1.315, 18.307], [2.956, 8.35, 23.744], [5.265, 8.292, 18.371], [7.869, 6.569, 19.6], [1.172, 6.629, 18.137], [6.908, 3.097, 23.376], [1.193, 10.188, 18.192], [7.872, 3.085, 19.643], [0.034, 4.774, 18.426], [0.513, 1.349, 23.804], [6.754, 1.36, 19.753], [2.956, 4.847, 23.742], [9.575, 1.348, 22.276], [0.09, 1.398, 18.618], [5.764, 8.352, 23.804], [5.438, 3.097, 21.986], [3.974, 10.067, 18.023], [6.54, 10.012, 18.011], [9.283, 1.331, 20.178], [2.681, 10.111, 19.661], [2.914, 6.599, 21.788], [9.166, 6.518, 18.012], [5.44, 6.6, 21.99], [4.323, 1.347, 22.276], [0.515, 4.851, 23.802], [7.03, 8.569, 13.053], [8.163, 10.098, 21.793], [6.911, 10.098, 23.376], [9.574, 4.848, 22.277], [8.206, 8.348, 23.75], [2.591, 6.602, 19.69], [0.515, 8.345, 23.803], [0.122, 8.426, 18.429], [7.854, 10.082, 19.666], [7.903, 1.673, 15.437], [1.273, 3.046, 18.09], [6.438, 6.575, 17.999], [6.757, 4.803, 19.787], [8.162, 6.598, 21.794], [0.19, 6.597, 21.982], [5.763, 4.848, 23.801], [4.009, 3.066, 18.177], [1.517, 4.824, 19.873], [4.327, 4.848, 22.272], [5.762, 1.347, 23.803], [2.909, 3.094, 21.789], [2.954, 1.35, 23.752], [4.031, 4.837, 20.12], [8.159, 3.102, 21.792], [1.094, 6.852, 14.773], [5.442, 10.099, 21.983], [9.465, 9.135, 13.956], [6.764, 8.306, 19.843], [5.306, 3.067, 14.016], [8.077, 9.991, 15.989], [9.062, 7.684, 11.732], [4.262, 9.982, 15.467], [0.048, 4.899, 16.327], [10.262, 8.495, 16.366], [6.829, 0.567, 12.431], [1.553, 8.384, 19.923], [9.271, 3.041, 18.232], [7.431, 4.758, 14.957], [1.012, 8.752, 14.308], [9.594, 6.639, 15.861], [2.352, 4.958, 15.671], [8.572, 4.526, 12.963], [5.214, 1.146, 16.199], [6.497, 2.962, 15.624], [9.272, 4.884, 20.099], [2.718, 2.998, 14.676], [2.336, 9.788, 15.313], [5.097, 8.271, 16.162], [5.214, 4.853, 18.372]]}, "structure_after_r2SCAN": {"cell_angstrom": [10.5, 10.5, 29.0], "elements": "O O O Si O O Si Si O O O O O O Si O O Si Si O O O Si O O Si Si Si Si O O O Si Si O O O O O O O O O Si O Si O O O O O O Si Si Si O Si O Si O Si O O Si O Si Si O O O O O O O Hf O O O Hf O O O Hf O O O O Hf Hf Hf O Hf Hf Hf O Hf Hf O Hf O Hf Hf O O O Hf Hf O O O O O Hf O O O Hf O O O Hf Hf O Hf O Hf Hf O O O O O O O O O Hf O O O O O O O O O O La O Zr O O O O O O Zr Zr La Zr O Zr O O O O Zr", "tags": "00101011101100111000011000001111010101111000110011001100011111110000110021212221121112122211212111211121221221111212221222212111111222112222121211111111111111111111111", "positions_angstrom": [[1.993, 1.491, 8.79], [4.124, 2.274, 7.393], [8.811, 6.548, 13.715], [9.264, 4.665, 5.869], [8.729, 8.987, 9.734], [5.684, 2.677, 5.362], [4.481, 9.97, 9.502], [4.429, 2.391, 10.649], [8.048, 1.038, 10.13], [8.797, 4.752, 7.424], [6.719, 7.172, 10.057], [0.772, 5.565, 9.343], [2.145, 7.383, 7.853], [10.11, 0.345, 8.546], [4.074, 6.093, 12.263], [8.9, 6.158, 9.653], [3.646, 3.416, 9.65], [0.971, 0.713, 7.783], [4.201, 2.12, 5.787], [4.209, 0.537, 5.425], [8.827, 8.846, 5.879], [3.56, 2.353, 12.01], [8.658, 10.444, 9.108], [0.707, 1.694, 6.5], [6.186, 9.282, 5.858], [2.077, 8.446, 6.621], [9.853, 7.606, 6.188], [4.667, 9.713, 6.246], [3.678, 3.263, 13.34], [3.025, 7.192, 11.73], [5.015, 6.603, 13.484], [6.622, 4.643, 9.082], [0.854, 7.152, 8.818], [6.35, 5.606, 10.371], [7.365, 2.613, 7.492], [4.839, 5.558, 10.933], [4.688, 10.034, 7.835], [3.258, 4.842, 12.952], [7.587, 7.664, 15.563], [0.938, 8.026, 10.151], [3.143, 9.197, 9.966], [10.065, 7.369, 7.815], [2.804, 2.816, 5.214], [7.881, 3.848, 8.41], [4.35, 1.0, 9.889], [7.302, 1.725, 11.415], [1.689, 9.894, 7.225], [1.978, 3.761, 7.491], [7.224, 5.188, 11.674], [4.731, 9.813, 13.359], [3.549, 8.567, 5.945], [7.71, 10.076, 7.882], [2.219, 8.442, 11.068], [9.926, 4.968, 10.068], [2.926, 2.761, 8.36], [8.186, 3.61, 5.196], [1.425, 3.113, 6.106], [5.559, 9.444, 10.674], [8.304, 7.534, 10.188], [8.225, 2.644, 12.351], [5.916, 9.668, 12.258], [6.021, 2.617, 10.905], [1.615, 9.228, 12.334], [8.453, 8.003, 13.028], [9.304, 6.249, 5.452], [7.235, 2.443, 5.87], [7.643, 9.903, 6.271], [7.726, 0.898, 5.58], [9.076, 3.626, 9.542], [10.066, 4.777, 11.672], [0.268, 4.088, 5.535], [0.856, 7.983, 5.637], [7.931, 4.875, 23.421], [3.683, 6.607, 17.868], [1.387, 3.122, 23.045], [8.96, 10.285, 17.819], [7.929, 1.376, 23.417], [-0.085, 10.124, 21.66], [9.302, 8.373, 21.946], [3.803, 1.312, 19.743], [6.287, 3.12, 17.575], [-0.087, 3.125, 21.658], [5.968, 6.488, 15.238], [9.034, 8.385, 19.721], [1.269, 1.407, 19.724], [2.638, 10.13, 21.462], [3.813, 8.426, 19.753], [1.388, 10.123, 23.047], [1.388, 6.622, 23.041], [6.638, 6.623, 23.049], [4.796, 4.982, 15.992], [2.415, 3.122, 19.355], [4.054, 8.375, 21.943], [5.028, 1.352, 18.02], [2.682, 8.375, 23.413], [5.034, 8.32, 18.06], [7.629, 6.594, 19.284], [0.949, 6.663, 17.804], [6.634, 3.122, 23.046], [0.975, 10.225, 17.893], [7.627, 3.12, 19.327], [-0.203, 4.784, 18.121], [0.239, 1.374, 23.473], [6.508, 1.384, 19.462], [2.682, 4.872, 23.411], [9.301, 1.373, 21.946], [-0.145, 1.425, 18.304], [5.49, 8.377, 23.474], [5.164, 3.122, 21.655], [3.76, 10.104, 17.693], [6.31, 10.043, 17.711], [9.027, 1.359, 19.848], [2.444, 10.143, 19.334], [2.64, 6.625, 21.457], [8.962, 6.557, 17.734], [5.166, 6.625, 21.659], [4.049, 1.372, 21.946], [0.241, 4.876, 23.471], [6.915, 8.51, 12.887], [7.889, 10.124, 21.462], [6.637, 10.123, 23.045], [9.3, 4.874, 21.946], [7.932, 8.373, 23.419], [2.346, 6.629, 19.357], [0.241, 8.371, 23.472], [-0.108, 8.473, 18.155], [7.611, 10.106, 19.344], [7.797, 1.765, 15.283], [1.041, 3.07, 17.781], [6.225, 6.59, 17.639], [6.505, 4.853, 19.495], [7.888, 6.623, 21.463], [-0.084, 6.623, 21.652], [5.489, 4.873, 23.47], [3.776, 3.095, 17.868], [1.263, 4.854, 19.554], [4.053, 4.873, 21.941], [5.488, 1.373, 23.472], [2.635, 3.119, 21.458], [2.68, 1.375, 23.421], [3.764, 4.867, 19.801], [7.886, 3.127, 21.461], [0.995, 6.933, 14.568], [5.168, 10.124, 21.653], [9.324, 9.183, 13.727], [6.512, 8.314, 19.523], [5.223, 3.15, 13.783], [7.894, 10.056, 15.664], [9.013, 7.62, 11.617], [4.092, 10.047, 15.259], [-0.142, 4.909, 16.029], [10.128, 8.581, 16.105], [6.793, 0.522, 12.375], [1.309, 8.412, 19.619], [9.036, 3.078, 17.927], [7.301, 4.818, 14.85], [0.871, 8.842, 14.14], [9.485, 6.698, 15.648], [2.203, 5.01, 15.431], [8.499, 4.524, 12.893], [5.073, 1.214, 15.923], [6.353, 3.022, 15.414], [9.015, 4.906, 19.78], [2.63, 3.012, 14.527], [2.172, 9.915, 15.122], [4.913, 8.303, 15.906], [4.975, 4.874, 18.085]]}, "run_times": ["melt and quench of 2 cells with the learned potential PET-MAD, 64 runs (167 atoms): 2,457 to 5,868 s each on 4 vCPUs (AMD EPYC, Intel Xeon).", "r²SCAN relaxation, 128 runs (167 atoms): 83 to 925 s each on 16 vCPUs (AMD EPYC, Intel Xeon).", "HSE06 single point, 4 runs (167 atoms): 431 to 597 s each on 16 vCPUs (AMD EPYC)."]}